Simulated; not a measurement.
{"formula": "CaNb2F11", "space_group": "Ibam", "property": "lattice thermal conductivity", "of": {"temperature_K": 300}, "method": {"name": "harmonic phonons by finite displacements in r²SCAN", "program": "Our DFT code for the forces and phonopy 4.13 for the interpolation, with our own scripts for the force constants and sums", "known_error": "In our tests of r²SCAN, 11 of 136 crystals with a measured structure had an imaginary mode, and in 7 crystals whose lowest mode was at 20i to 73i cm⁻¹, VASP's lay within 9 cm⁻¹ of it."}, "notes": ["The electrons are smeared by 0.15 eV, which weakens any anomaly that comes from the Fermi surface.", "The k-points can move a metal's low modes far: in our tests a denser mesh raised one by half in one metal, and made a large imaginary one real in another.", "The spectrum is that of this magnetic state, and weak moments that the real metal lacks could hide an instability.", "The remaining notes are on the crystal's structure and ground state.", "Without a U, r²SCAN can turn an insulating oxide or halide with moments into a metal.", "r²SCAN can give a metal moments that are too large, or that the real one lacks, and can choose the wrong order."], "caution": "Some of these results are doubtful; see the notes after them.", "values": {"conductivity_W_per_m_K": null}, "structure": {"cell": {"a": 7.649, "b": 9.839, "c": 10.565}, "sites": [["Ca", "4a", 0, 0, 0.25], ["Nb", "8j", 0.1352, 0.3191, 0], ["F", "4d", 0.5, 0, 0], ["F", "8j", 0.1323, 0.7163, 0], ["F", "16k", 0.0985, 0.1869, 0.134], ["F", "16k", 0.2402, 0.0756, 0.373]], "relaxed_in": "r²SCAN", "starting_structure": "a calculated one from the Alexandria database"}, "ground_state": {"method": "r²SCAN", "program": "our DFT code", "energy_above_hull_meV_per_atom": 15, "magnetic_order": "ferromagnetic", "kind_of_order_is_decided_in_this_method": false}, "notes_on_the_results": {"notes": ["No conductivity was calculated, since the Boltzmann equation needs every phonon to be real.", "There are imaginary modes at 3 of the 5 wavevectors that were calculated. The lowest calculated mode is 38i cm⁻¹ at Γ. It has 97% of its kinetic energy on F. F moves furthest. So in r²SCAN the crystal would distort at 0 K, but that functional can invent such a mode in a magnetic metal. In our test it gave a stable ferromagnet (hcp Co) a mode of about 250i cm⁻¹ in two codes, where PBEsol has a real one at 266 cm⁻¹.", "The remaining notes are on the crystal's structure and ground state.", "The magnetic order is undecided, since the lowest states are too close to rank with confidence."]}, "run_times": {"this_property": ["Our DFT code, r²SCAN single point, 216 runs (spin-polarised): from 30 s (28 atoms, 128 k-points) to 13 min (56 atoms, 128 k-points) on 16 vCPUs, summing to 15 h.", "phonopy, phonon spectrum and thermal properties from given force constants (28 atoms): 2 s on 4 vCPUs (AMD EPYC).", "phonopy, phonon density of states from given force constants (28 atoms): 1 s on 4 vCPUs (AMD EPYC).", "Together these used 244 vCPU-hours."]}}